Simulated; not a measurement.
{"formula": "C10H22CoN4O16P4", "space_group": "P-1", "property": "magnetic ordering temperature, exchange couplings and magnons", "method": {"name": "r²SCAN+U+rVV10 (U = 2.3 eV on Co) fit to collinear orders' energies, with a classical Monte Carlo", "program": "The DFT code and UppASD 6.0.2", "known_error": "On oxides and fluorides with a U it was mostly too low, and came within a quarter of the measured ordering temperature for 7 of 9 in our first test but only 1 of 11 in a second, where it gave 0.1 to 2 times the measured one, and it was far too high for a ferromagnetic iodide."}, "notes": ["These values belong to the calculated collinear order, which may well not be the real one, and another order would have others.", "The couplings are from the energies of collinear orders, with the relaxed crystal held. 12 runs were made, in cells of up to 114 atoms. The k-meshes have 12 points.", "The model leaves out anisotropy, which can hold a collinear order against a small gain.", "The Curie–Weiss temperature is much rougher than an ordering temperature, and can have the wrong sign where couplings compete.", "A coupling's neighbours are the number of such pairs that an atom of its first site has, on average.", "With the same couplings, quantum spins S would have mean-field and Curie–Weiss temperatures (S + 1)/S times as large as these classical ones.", "With a U the couplings and magnons may still be too strong. Classical spins order too low, which can hide that in the temperature.", "The remaining notes are on the crystal's structure and ground state.", "In our tests on oxides, the gap in r²SCAN with a U missed measured ones by 0.5 eV on average, and was about as often too wide as too narrow.", "r²SCAN+U+rVV10 can choose the wrong magnetic order, or give one to a crystal that really has none."], "caution": "Some of these results are doubtful; see the notes after them.", "structure": {"cell": {"a": 7.212, "b": 8.509, "c": 9.506, "alpha": 105.54, "beta": 109.97, "gamma": 97.39}, "sites": [["N", "2i", 0.1518, 0.9159, 0.411], ["N", "2i", 0.2478, 0.8458, 0.6217], ["H", "2i", 0.008, 0.626, 0.5419], ["H", "2i", 0.0167, 0.6818, 0.9828], ["H", "2i", 0.1104, 0.2904, 0.7334], ["H", "2i", 0.1502, 0.9848, 0.3352], ["H", "2i", 0.2491, 0.7642, 0.0344], ["H", "2i", 0.2665, 0.8195, 0.834], ["H", "2i", 0.3206, 0.5399, 0.3856], ["H", "2i", 0.3515, 0.5344, 0.0339], ["H", "2i", 0.3907, 0.4542, 0.6428], ["H", "2i", 0.416, 0.071, 0.6162], ["H", "2i", 0.4762, 0.9618, 0.8447], ["Co", "1a", 0, 0, 0], ["C", "2i", 0.0147, 0.7706, 0.3795], ["C", "2i", 0.074, 0.7269, 0.5128], ["C", "2i", 0.2917, 0.9601, 0.5579], ["C", "2i", 0.3701, 0.8394, 0.7763], ["C", "2i", 0.4845, 0.6992, 0.7707], ["P", "2i", 0.3424, 0.2829, 0.333], ["P", "2i", 0.3748, 0.2738, 0.0169], ["O", "2i", 0.1161, 0.788, 0.0242], ["O", "2i", 0.186, 0.1172, 0.2409], ["O", "2i", 0.2185, 0.1091, 0.9383], ["O", "2i", 0.2269, 0.4272, 0.3182], ["O", "2i", 0.2635, 0.4214, 0.0161], ["O", "2i", 0.3381, 0.5415, 0.6971], ["O", "2i", 0.4664, 0.3079, 0.505], ["O", "2i", 0.4698, 0.7078, 0.0558]], "relaxed_in": "r²SCAN+U+rVV10 (U = 2.3 eV on Co)", "starting_structure": "a measured one from the Crystallography Open Database"}, "values": {"curie_temperature_K": null, "mean_field_temperature_K": null, "curie_weiss_temperature_K": -0.19, "model_keeps_the_order": false, "magnon_bandwidth_meV": null, "mean_spins_with_what_they_induce_μB": {"Co": 3.0}, "chief_couplings": [{"pair": "Co–Co", "distance_Å": 7.21, "neighbours": 2, "J_meV": -0.03}, {"pair": "Co–Co", "distance_Å": 8.51, "neighbours": 2, "J_meV": 0.0}]}, "ground_state": {"method": "r²SCAN+U+rVV10", "program": "dft", "energy_above_hull_meV_per_atom": 194, "magnetic_order": "ferromagnetic", "kind_of_order_is_decided_in_this_method": false}, "notes_on_the_results": {"notes": ["They are fitted to E = −Σ J e·e over pairs of unit vectors, so a positive J favours parallel spins. There are 3 couplings, out to 9.5 Å, which take in those of longer bonds. Of the couplings, 1 is too small to tell from none, and taken as none. The fit misses the energies by 0.00 meV per spin, where those energies span 0.05 meV per spin. One of the orders lies 0.05 meV per spin below the calculated order.", "All of one atom's couplings add up to: Co −0.05 meV.", "Cooled in UppASD, the model ends in a spiral or canted state, 0.05 meV per spin below this order. In that state the Co–Co pairs at 7.21 Å that are parallel in this order have a mean cosine of −1.00.", "In a classical Monte Carlo (UppASD) the cooled state orders at 0.04 K, against 0.21 K in mean field. Since that state isn't the collinear order that was calculated, neither of its temperatures is given as a value. In one direction its order has next to no stiffness, since its layers or chains are hardly coupled or since couplings cancel, and a lone layer or chain of such spins never quite orders. So the Monte Carlo's figure is only an estimate: the temperature at which the order spreads across the finite sample that was simulated, or across one of its layers. Whether and where the real crystal orders would depend on its anisotropy and on quantum fluctuations, which are left out.", "The remaining notes are on the crystal's structure and ground state.", "The magnetic order is undecided, since the lowest states are too close to rank with confidence. The spins lie 7.2 Å or more apart and hardly couple, so they would be paramagnetic at all but the lowest temperatures."]}, "run_times": {"this_property": ["r²SCAN+U+rVV10 single point, 12 runs (114 atoms, 12 k-points, spin-polarised): 18 to 64 s each on 16 vCPUs, summing to 8.2 min.", "UppASD, classical Heisenberg Monte Carlo temperature scan with the model's ground state (1 spin and 2 couplings per cell, supercells of some thousands of spins): 12 s on 16 vCPUs (Intel Xeon).", "Together these used 2.2 vCPU-hours."]}}